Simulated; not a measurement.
{"formula": "Ca5BC4Cl3", "space_group": "Cmcm", "property": "spin–orbit splittings at the band edges", "method": {"name": "r²SCAN with spin–orbit coupling", "program": "dft", "known_error": "In our tests on 11 semiconductors with no atom heavier than tellurium, r²SCAN's split-off energies were typically 5% under the measured ones (in Carrier and Wei, arXiv:cond-mat/0403409), while its gaps are usually too narrow, and its spin splittings have had only one test against measurement (Sakano et al., arXiv:1205.3005)."}, "notes": ["The bands, and so the gap, were made self-consistent with spin–orbit coupling, with no atom moved.", "The crystal has an inversion, which with time reversal keeps every level twofold, so no band's spins are split.", "Coordinates of k are in the reciprocal axes of the conventional cell."], "structure": {"cell": {"a": 3.855, "b": 13.923, "c": 18.658}, "sites": [["Ca", "4c", 0, 0.1575, 0.25], ["Ca", "8f", 0, 0.0532, 0.6406], ["Ca", "8f", 0, 0.3602, 0.5639], ["B", "4c", 0, 0.5358, 0.25], ["C", "8f", 0, 0.0409, 0.0135], ["C", "8f", 0, 0.448, 0.6736], ["Cl", "4c", 0, 0.8085, 0.25], ["Cl", "8f", 0, 0.2886, 0.0855]], "relaxed_in": "r²SCAN", "starting_structure": "a calculated one from the Materials Project"}, "values": {"r²SCAN_gap_without_the_coupling_eV": 0.93, "r²SCAN_gap_with_the_coupling_eV": 0.93, "valence_top_at": "Γ", "conduction_bottom_at": "zone-boundary point k = (0.5, 0.5, 0)", "valence_spin_splitting_meV": 0, "valence_spin_splitting_coefficient_α_eV_Å": 0, "conduction_spin_splitting_meV": 0, "conduction_spin_splitting_coefficient_α_eV_Å": 0}, "ground_state": {"method": "r²SCAN", "program": "dft", "energy_above_hull_meV_per_atom": 22, "magnetic_order": "none"}, "notes_on_the_results": {"notes": ["Without the coupling, neither edge is a threefold level that lies clear of the other bands, so no split-off energy is given.", "The remaining notes are on the crystal's structure and ground state.", "At its size, the gap in r²SCAN is typically 20 to 40% too narrow, by our tests, and can be under half the real one."]}, "run_times": {"this_property": ["r²SCAN+SOC single point with band energies (26 atoms, 40 k-points, with a search for the band edges over many further k-points): 66 s on 16 vCPUs (Intel Xeon)."]}}